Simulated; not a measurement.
{"material": "amorphous SiO₂/largely crystalline HfO₂ with an oxide layer of 75% Pr and 25% Gd", "family": "dipole layers between amorphous silica and largely crystalline hafnia", "design": {"dopant": "Pr", "codopant": "Gd", "share": 25}, "added_cations_1e14_per_cm2": {"Gd": 1.81, "Pr": 5.44}, "method": "Learned potentials made this structure. NEP89 quenched the two films, and PET-MAD relaxed them, and then, with every mass set to 25 u, melted the middle of the stack at 5000 K, held it at 3200 K for 4.5 ps, cooled it to 1400 K in 9 ps and then to 100 K, and relaxed it. r²SCAN in VASP at 420 eV (PAW, Γ point, dipole correction) then relaxed it for up to 12 steps, towards 0.12 eV/Å. Atoms tagged 0 stayed where the potentials put them, and those tagged 2 moved as one body. A threshold shift is the vacuum step of a blank, which is the same stack with a layer of HfO₂, less this stack's. The learned potential is poor for open 4f shells, so it melted Y in place of Gd, and only the DFT relaxation tells the two apart. There Gd is trivalent, with its 4f electrons held in the core, so their levels are left out of the gap. The learned potential is poor for open 4f shells, so it melted La in place of Pr, and only the DFT relaxation tells the two apart. There Pr is trivalent, with its 4f electrons held in the core, so their levels are left out of the gap. Our DFT code has no PAW file of Eu, Gd or Yb with 4f in the core, so VASP calculated these cells. The undoped ones are our DFT code's.", "check_against_measurements": "This method missed its check: for six elements, differences between mean shifts were 0.32 V off, where 0.25 was allowed and predicting no change gives 0.44. That supports a large change's direction, and not its size. The other quantities are unchecked. Measured with Gd alone, in other stacks: about −0.35 V from a cap of unknown dose, though +0.11 V without the gate's silicon overlayer (Caraveo-Frescas et al., Applied Physics Letters, 2012). No measured shift was compared for Pr.", "limits": "There is no silicon channel, gate metal or fixed charge, and the layer was put at the interface by hand. The potentials have no explicit long-range electrostatics. PET-MAD's energies favour large dipoles more than r²SCAN's do, so it probably exaggerates differences between layers. The slab's free faces can set its gap. The melt's height is fixed by an assumed volume for each oxide, which the added thickness mostly repeats.", "note": "This is one small glass. Its step scatters from glass to glass by 0.6 to 1.2 V, depending on the layer, so only the mean of many is a prediction. A state's shares are of its weight inside VASP's PAW spheres, and another division would give other shares.", "caution": "Some of these results are doubtful; see the notes after them.", "zero_of_the_shifts": "The blank only adds HfO₂ to HfO₂, which should shift nothing, yet its vacuum step lies 0.26 ± 0.05 V from that of the stack with no layer, for an unknown cause. So the zero of these shifts is unsure by about that much, and those from the blank were mostly more negative than the measured ones.", "threshold_shift_of_all_cells_V": {"mean": -0.551, "standard_error": 0.065, "cells": 128, "mean_from_the_stack_with_no_layer": -0.287}, "r2SCAN": {"vacuum_step_hafnia_less_silica_eV": -1.006, "slab_gap_eV": 4.391, "highest_filled_state_shares": {"O": 0.95, "Si": 0.0, "Hf": 0.05, "Pr": 0.0, "Gd": 0.0}, "lowest_empty_state_shares": {"O": 0.33, "Si": 0.06, "Hf": 0.18, "Pr": 0.26, "Gd": 0.16}, "threshold_shift_V": -0.654, "largest_force_left_eV_per_angstrom": 0.125, "dopants": {"Gd": {"effective_coordination_number": 5.63, "oxygen_bond_angstrom": 2.297, "share_of_its_oxygens_on_Si": 0.4, "share_of_its_oxygens_on_Hf": 0.4}, "Pr": {"effective_coordination_number": 5.37, "oxygen_bond_angstrom": 2.397, "share_of_its_oxygens_on_Si": 0.26, "share_of_its_oxygens_on_Hf": 0.74}}, "Si_O_Si_bridges": 44, "oxygens_on_one_Si": 8, "O_O_bonds": 0}, "structure_from_the_learned_potentials": {"cell_angstrom": [10.5, 10.5, 29.0], "elements": "O O O O O O Si O O O O Si O Si O O O O O O Si Si O O O Si O O Si Si O O Si O O O Si Si O O O Si O Si O Si O O O O O Si Si Si O O Si Si O Si O Si O Si O O O Si O O O Si O Hf Hf O O Hf O Hf Hf O O Hf O O Hf O O O O O Hf Hf Hf O O O O O O Hf O Hf O O O Hf O Hf O Hf Hf Hf O O Hf O O O O O O Hf O O O O O O O O Hf O O O Hf Hf O O Hf Hf O O O O Pr Pr Gd Gd O Pr O Pr O O O O Pr O O Pr O O", "tags": "01110010100100101010101110010100001011001011010001100111001001001101110112221122112222222111111122212222122211122111112121111222112112212122211111111111111111111111", "positions_angstrom": [[5.513, 0.102, 5.38], [9.737, 0.686, 9.735], [0.404, 6.177, 12.231], [6.823, 6.808, 9.634], [1.048, 9.253, 6.143], [4.401, 6.578, 8.268], [4.32, 3.703, 9.506], [0.268, 1.223, 5.339], [6.094, 1.109, 12.262], [9.171, 1.807, 7.325], [7.974, 6.078, 5.211], [4.697, 1.976, 12.049], [6.774, 4.021, 6.189], [9.333, 6.546, 7.952], [8.408, 10.224, 11.819], [2.059, 8.61, 8.457], [0.31, 8.348, 10.632], [5.366, 3.629, 8.27], [9.32, 6.349, 9.553], [2.837, 3.448, 8.83], [5.454, 7.488, 9.128], [8.251, 4.642, 5.989], [4.294, 5.023, 10.471], [8.592, 7.349, 11.752], [4.939, 3.212, 13.024], [6.03, 10.327, 8.394], [4.247, 4.987, 6.226], [6.429, 10.48, 9.961], [10.263, 1.562, 8.477], [1.838, 8.337, 10.054], [8.074, 7.434, 7.398], [4.642, 2.486, 5.972], [9.298, 1.867, 5.705], [9.106, 3.44, 5.267], [0.573, 0.466, 12.045], [2.879, 0.58, 5.879], [6.773, 10.272, 11.549], [0.72, 4.642, 12.559], [4.71, 0.629, 7.853], [7.489, 8.835, 5.284], [3.363, 1.01, 12.375], [4.408, 0.924, 6.263], [2.364, 6.87, 10.485], [2.093, 0.53, 11.414], [7.22, 0.104, 7.34], [3.81, 6.45, 11.124], [5.75, 8.758, 8.157], [9.016, 5.047, 7.378], [2.831, 7.26, 6.323], [1.988, 1.609, 10.262], [2.543, 9.558, 10.899], [1.318, 0.357, 6.259], [1.547, 7.996, 7.05], [1.586, 3.116, 9.834], [1.806, 4.382, 13.736], [1.318, 3.988, 11.175], [7.268, 7.373, 5.964], [4.265, 6.544, 6.646], [6.262, 8.994, 12.366], [5.257, 3.793, 6.658], [1.049, 0.831, 7.796], [8.031, 6.304, 10.568], [5.643, 7.14, 6.004], [7.098, 10.354, 5.728], [4.669, 2.464, 10.506], [4.689, 7.712, 10.53], [0.276, 7.023, 7.332], [9.568, 0.825, 11.357], [3.88, 6.472, 12.724], [0.222, 3.034, 8.998], [8.124, 0.929, 5.067], [10.224, 7.601, 11.95], [1.245, 0.092, 17.769], [0.472, 1.992, 23.503], [0.472, 7.247, 23.501], [5.725, 3.146, 23.924], [4.039, 10.065, 18.093], [7.4, 0.706, 19.74], [9.226, 8.397, 23.926], [9.223, 9.832, 22.397], [0.508, 0.607, 19.635], [9.238, 10.318, 20.165], [2.217, 8.395, 23.927], [7.472, 7.249, 23.506], [7.472, 0.743, 21.916], [3.971, 0.743, 21.914], [2.222, 4.581, 22.404], [5.723, 8.396, 23.933], [9.223, 5.955, 23.874], [5.714, 4.708, 20.246], [7.052, 10.032, 18.124], [5.735, 7.255, 20.116], [5.562, 8.628, 18.663], [6.426, 6.0, 16.341], [2.194, 8.771, 17.801], [4.947, 6.841, 15.3], [7.476, 3.469, 22.109], [3.972, 5.994, 21.919], [0.475, 5.986, 21.921], [2.411, 2.7, 15.759], [0.474, 3.46, 22.112], [3.972, 7.245, 23.505], [5.719, 0.705, 23.871], [2.221, 9.83, 22.396], [5.218, 1.554, 16.335], [0.472, 8.71, 22.103], [2.225, 5.953, 23.875], [5.724, 4.586, 22.4], [4.766, 5.306, 17.801], [4.051, 0.785, 19.811], [8.015, 6.718, 15.337], [5.722, 9.834, 22.402], [9.226, 4.584, 22.403], [7.43, 6.086, 19.748], [7.965, 2.073, 18.367], [9.029, 7.245, 19.604], [0.538, 3.037, 15.013], [5.678, 9.914, 20.27], [2.22, 3.142, 23.932], [0.979, 7.943, 19.077], [3.973, 3.468, 22.115], [0.158, 2.439, 19.24], [2.248, 5.258, 20.153], [4.126, 5.924, 19.669], [3.737, 7.609, 18.535], [9.221, 0.702, 23.87], [3.973, 8.717, 22.116], [0.472, 0.736, 21.918], [6.916, 7.355, 17.865], [7.644, 4.976, 11.345], [7.471, 5.995, 21.922], [10.27, 8.47, 13.304], [9.402, 3.7, 18.311], [9.223, 3.144, 23.929], [5.72, 5.954, 23.874], [10.446, 1.269, 14.664], [7.473, 1.999, 23.499], [0.367, 6.186, 19.827], [7.471, 8.717, 22.115], [2.221, 0.7, 23.868], [3.971, 1.995, 23.5], [3.333, 1.154, 16.658], [2.274, 10.298, 20.282], [9.18, 4.739, 20.262], [1.103, 8.071, 16.324], [2.896, 10.029, 15.449], [5.708, 3.264, 18.061], [9.418, 7.558, 17.218], [0.629, 9.762, 14.92], [8.016, 8.387, 13.937], [6.233, 4.258, 15.408], [4.507, 8.726, 14.053], [0.013, 5.416, 18.042], [3.977, 4.697, 14.509], [8.93, 2.206, 11.774], [3.452, 2.123, 18.498], [7.626, 4.892, 18.039], [9.691, 3.367, 16.369], [7.622, 3.542, 12.993], [6.398, 9.492, 15.0], [9.962, 3.991, 13.383], [7.469, 0.603, 16.161], [9.078, 9.399, 15.668], [5.755, 1.89, 19.923]]}, "structure_after_r2SCAN": {"cell_angstrom": [10.5, 10.5, 29.0], "elements": "O O O O O O Si O O O O Si O Si O O O O O O Si Si O O O Si O O Si Si O O Si O O O Si Si O O O Si O Si O Si O O O O O Si Si Si O O Si Si O Si O Si O Si O O O Si O O O Si O Hf Hf O O Hf O Hf Hf O O Hf O O Hf O O O O O Hf Hf Hf O O O O O O Hf O Hf O O O Hf O Hf O Hf Hf Hf O O Hf O O O O O O Hf O O O O O O O O Hf O O O Hf Hf O O Hf Hf O O O O Pr Pr Gd Gd O Pr O Pr O O O O Pr O O Pr O O", "tags": "01110010100100101010101110010100001011001011010001100111001001001101110112221122112222222111111122212222122211122111112121111222112112212122211111111111111111111111", "positions_angstrom": [[5.513, 0.102, 5.38], [9.763, 0.677, 9.739], [0.357, 6.215, 12.097], [6.809, 6.796, 9.581], [1.048, 9.253, 6.143], [4.401, 6.578, 8.268], [4.316, 3.697, 9.5], [0.268, 1.223, 5.339], [6.098, 1.156, 12.25], [9.171, 1.807, 7.325], [7.974, 6.078, 5.211], [4.693, 2.007, 12.037], [6.774, 4.021, 6.189], [9.333, 6.546, 7.952], [8.406, 10.242, 11.814], [2.059, 8.61, 8.457], [0.28, 8.375, 10.503], [5.366, 3.629, 8.27], [9.307, 6.312, 9.541], [2.837, 3.448, 8.83], [5.444, 7.491, 9.125], [8.251, 4.642, 5.989], [4.294, 5.024, 10.446], [8.566, 7.411, 11.646], [4.9, 3.271, 12.979], [6.03, 10.327, 8.394], [4.247, 4.987, 6.226], [6.452, 10.55, 9.93], [10.263, 1.562, 8.477], [1.834, 8.348, 10.038], [8.074, 7.434, 7.398], [4.642, 2.486, 5.972], [9.298, 1.867, 5.705], [9.106, 3.44, 5.267], [0.581, 0.518, 12.086], [2.879, 0.58, 5.879], [6.775, 10.335, 11.509], [0.745, 4.719, 12.476], [4.71, 0.629, 7.853], [7.489, 8.835, 5.284], [3.365, 1.033, 12.356], [4.408, 0.924, 6.263], [2.352, 6.878, 10.462], [2.095, 0.551, 11.404], [7.22, 0.104, 7.34], [3.794, 6.44, 11.092], [5.75, 8.758, 8.157], [9.016, 5.047, 7.378], [2.831, 7.26, 6.323], [1.958, 1.606, 10.241], [2.518, 9.561, 10.918], [1.318, 0.357, 6.259], [1.547, 7.996, 7.05], [1.585, 3.124, 9.816], [1.787, 4.522, 13.7], [1.389, 4.024, 11.14], [7.268, 7.373, 5.964], [4.265, 6.544, 6.646], [6.229, 9.024, 12.227], [5.257, 3.793, 6.658], [1.049, 0.831, 7.796], [8.003, 6.31, 10.534], [5.643, 7.14, 6.004], [7.098, 10.354, 5.728], [4.647, 2.448, 10.484], [4.673, 7.712, 10.521], [0.276, 7.023, 7.332], [9.562, 0.856, 11.355], [3.846, 6.46, 12.691], [0.215, 3.039, 8.99], [8.124, 0.929, 5.067], [10.197, 7.643, 11.828], [1.331, 0.108, 17.381], [0.616, 2.092, 23.093], [0.616, 7.347, 23.092], [5.869, 3.245, 23.515], [4.177, 10.14, 17.731], [7.536, 0.763, 19.357], [9.37, 8.496, 23.516], [9.367, 9.932, 21.988], [0.644, 0.641, 19.246], [9.374, 10.394, 19.777], [2.361, 8.494, 23.518], [7.616, 7.348, 23.097], [7.616, 0.843, 21.507], [4.115, 0.842, 21.505], [2.366, 4.681, 21.995], [5.867, 8.496, 23.524], [9.367, 6.054, 23.465], [5.851, 4.805, 19.832], [7.172, 10.107, 17.773], [5.85, 7.335, 19.703], [5.708, 8.707, 18.255], [6.617, 5.999, 16.054], [2.354, 8.83, 17.366], [5.138, 6.842, 15.039], [7.62, 3.569, 21.7], [4.116, 6.094, 21.51], [0.619, 6.085, 21.512], [2.349, 2.549, 15.405], [0.618, 3.56, 21.703], [4.116, 7.345, 23.096], [5.863, 0.805, 23.462], [2.365, 9.93, 21.986], [5.343, 1.703, 15.972], [0.616, 8.809, 21.693], [2.369, 6.052, 23.466], [5.868, 4.685, 21.991], [4.817, 5.286, 17.367], [4.202, 0.851, 19.433], [8.186, 6.663, 15.044], [5.866, 9.933, 21.992], [9.37, 4.683, 21.994], [7.561, 6.197, 19.376], [8.104, 2.137, 17.987], [9.198, 7.292, 19.199], [0.475, 3.046, 14.791], [5.809, 9.978, 19.88], [2.364, 3.242, 23.523], [1.162, 7.979, 18.659], [4.117, 3.568, 21.706], [0.3, 2.469, 18.838], [2.409, 5.338, 19.769], [4.267, 5.991, 19.228], [3.908, 7.657, 18.057], [9.365, 0.802, 23.46], [4.117, 8.816, 21.707], [0.616, 0.836, 21.508], [7.072, 7.41, 17.509], [7.57, 5.028, 11.343], [7.615, 6.095, 21.512], [10.303, 8.536, 13.151], [9.524, 3.771, 18.039], [9.367, 3.244, 23.52], [5.864, 6.054, 23.464], [10.033, 1.349, 14.605], [7.617, 2.099, 23.089], [0.548, 6.272, 19.445], [7.615, 8.816, 21.706], [2.365, 0.8, 23.459], [4.115, 2.095, 23.091], [3.504, 1.201, 16.322], [2.418, 10.378, 19.886], [9.322, 4.817, 19.885], [1.237, 8.089, 15.936], [3.022, 9.99, 15.24], [5.876, 3.293, 17.711], [9.616, 7.48, 16.84], [0.655, 9.93, 14.695], [8.017, 8.431, 13.769], [6.42, 4.254, 15.132], [4.544, 8.714, 13.879], [0.205, 5.427, 17.706], [3.993, 4.761, 14.463], [8.885, 2.217, 11.727], [3.605, 2.187, 18.119], [7.739, 4.957, 17.711], [9.711, 3.604, 16.083], [7.597, 3.6, 12.99], [6.432, 9.571, 14.836], [9.979, 4.0, 13.207], [7.702, 0.695, 15.842], [9.16, 9.388, 15.499], [5.905, 1.936, 19.549]]}, "notes_on_the_results": {"known_limit": "Where our DFT code holds a lanthanide's 4f shell in the core, it uses pslibrary's PAW files with an added f projector. That projector was set by agreement with VASP, so a repeat in VASP isn't wholly independent. "}, "run_times": ["melt and quench of 2 cells with the learned potential PET-MAD, 64 runs (164 atoms): 1,934 to 5,823 s each on 4 vCPUs (AMD EPYC, Intel Xeon).", "r²SCAN relaxation in VASP, 128 runs (164 atoms): 898 to 4,539 s each on 16 vCPUs (AMD EPYC, Intel Xeon).", "HSE06 single point in VASP, 4 runs (164 atoms): 1,324 to 2,390 s each on 16 vCPUs (AMD EPYC, Intel Xeon)."]}